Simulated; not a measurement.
{"fragment": "SiBr3N(CH3)2", "formula": "SiC2H6NBr3", "face": "ScSi(010)", "about": "Part of a network of reactions for the thermal atomic layer deposition of ScSi on itself. The slab was cut from the crystal at rev-vdW-DF2's lattice (a = 3.975, b = 9.870, c = 3.658 Å), and is 7.6 Å thick, with its lowest 50% of atoms held and Sc and Si outermost. In rev-vdW-DF2 it had the lowest surface energy of 26 endings of 9 low-index faces that aren't polar, each in its smallest cell, at chemical potentials midway between those of the film's equilibria with its two neighbouring solids. In rev-vdW-DF2's tests of this slab with Cl, CO and an adatom, a finer k-mesh than the energies' moved an energy of adsorption by up to 0.01 eV (0.6%), a wider cell (where the site was the same) by 0.007 eV (0.3%), and more held layers by 0.02 eV (1.1%), where the percentages are of those energies' mean size. Its low work function can bring the program's warning of density in the vacuum, but 7.5 Å more vacuum moved the energies of HN(CH₃)₂, CH₃ and Br by at most 0.001 eV (0.1% of their binding).", "method": "Plane-wave PAW DFT. rev-vdW-DF2 made the structures and vibrations, from starts that learned potentials proposed, and r²SCAN+rVV10, optB88-vdW and RPBE are single points on those structures. optB88-vdW is close kin to rev-vdW-DF2, so their agreement shows little, and RPBE has no dispersion, so it binds large fragments too weakly. A star marks what is adsorbed. Each fragment is alone in its cell on a clean face, where a film that grows is crowded and rough. Energies are electronic, with no zero-point energy unless they say so. The slab is Sc32Si32, with its lowest 32 atoms held, in a cell of 1.16 nm² by 27.5 Å, with a dipole correction. Its k-mesh is 2×2 shifted for structures and 3×3 for energies, which are extrapolated from a Gaussian smearing of 0.2 eV. Each energy had a search for lower electronic states. rev-vdW-DF2's also tested for a magnet, and the other methods have spin only where it found one. Free molecules and solids were relaxed in rev-vdW-DF2 too, in cells and meshes of their own, and each method has one cutoff for them and the slab. Atoms count as bonded within 1.22 times the sum of their covalent radii plus 0.1 Å, and hollows of different stacking aren't told apart. Wavenumbers are with the slab held still, so by the reduced mass the stretch of a bond to one of its atoms is too low, by up to about half where that atom is much the lighter.", "search": "The learned potential PET-MAD relaxed 112 starts, which were made by bringing the free molecule down onto the face, so a form that lies behind a barrier isn't among them. It then tried 96 changes to the lowest. Another learned potential relaxed 144 more starts. DFT relaxed 5 of the proposed structures.", "known_errors": ["Against 9 binding energies of H, O and small molecules on Ru, Rh and Ir, derived from measurements, the mean absolute error was 0.33 eV (29% of the mean size) in rev-vdW-DF2, 0.49 (43%) in r²SCAN+rVV10, 0.33 (29%) in optB88-vdW and 0.29 (25%) in RPBE. In rev-vdW-DF2, all of them were too strong. RPBE's error is mostly that of NH₃ and two alkanes, which it binds too weakly or not at all. In rev-vdW-DF2, 7 differences between them of over 0.2 eV (0.61 on average) were 25% off, and 100% had the right sign. So rev-vdW-DF2 missed our pass mark (0.2 eV and 25%, with differences under 50% off and 85% right in sign). Trends between faces are barely tested. No measured case had a halogen, a precursor or a large ligand, or was on Mo or a compound.", "A random 75 early fragments were searched again, about three times as hard and from another seed. In rev-vdW-DF2 that found a state over 0.1 eV lower (3% of a mean formation energy) in 6 of them, by at most 0.8 eV. The larger ones among them had had about 50 to 65 starts on PET-MAD, where later ones have 112."], "first_starts_that_became_something_else_on_PET-MAD": {"SiN(CH3)2* + 3 Br*": 25, "SiBr2N(CH3)2* + Br*": 12, "SiBrN(CH3)2* + 2 Br*": 7}, "outcome": "No minimum was found in which it stays whole. In rev-vdW-DF2 the lowest of its starts relaxed to SiBrN(CH3)2* + 2 Br*.", "run_times": ["a search for a fragment's poses with the learned potential PET-MAD (77 atoms): 943 s on 16 vCPUs (AMD EPYC).", "relaxations with a learned potential, and not DFT (77 atoms): 37 s on one shared H100.", "rev-vdW-DF2 relaxation of a slab, 6 runs (64 to 77 atoms): 66 to 1,167 s each on 16 vCPUs (AMD EPYC, Intel Xeon).", "rev-vdW-DF2 single point on a slab, with a search for lower electronic states, 2 runs (64 atoms): 44 to 457 s each on 16 vCPUs (Intel Xeon).", "r²SCAN+rVV10 single point on a slab, with a search for lower electronic states (64 atoms): 309 s on 16 vCPUs (Intel Xeon).", "optB88-vdW single point on a slab, with a search for lower electronic states (64 atoms): 57 s on 16 vCPUs (Intel Xeon).", "RPBE single point on a slab, with a search for lower electronic states (64 atoms): 38 s on 16 vCPUs (AMD EPYC)."]}